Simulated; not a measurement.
{"formula": "La2AgS4", "space_group": "P2_1/c", "property": "band gap under pressure", "method": {"name": "r²SCAN, from cells of slightly less and more volume with the shape and atoms relaxed, at 0 K", "program": "dft", "known_error": "In our tests of r²SCAN on nine mostly stiff crystals without moments, the gap's dE/d ln V was on average 1.0 eV from the measured one and its dE/dP 7 meV per GPa, though a soft crystal's error per GPa can be many times that."}, "notes": ["The remaining notes are on the crystal's structure and ground state.", "r²SCAN puts Cu's and Ag's filled d levels too high, so such a compound's gap is typically 0.6 to 1.1 eV too narrow, and can close."], "values": {"gap_slope_with_pressure_meV_per_GPa": -35.7, "gap_slope_with_log_volume_eV": 2.38, "least_direct_gap_slope_with_log_volume_eV": 1.77, "hydrostatic_bulk_modulus_GPa": 66.5}, "structure": {"cell": {"a": 8.05, "b": 7.553, "c": 10.99, "beta": 103.01}, "sites": [["Ag", "4e", 0.168, 0.1073, 0.4775], ["La", "4e", 0.0597, 0.637, 0.3394], ["La", "4e", 0.4483, 0.6976, 0.1506], ["S", "4e", 0.075, 0.6988, 0.6001], ["S", "4e", 0.2438, 0.1131, 0.7128], ["S", "4e", 0.3332, 0.6021, 0.8823], ["S", "4e", 0.3935, 0.0427, 0.0314]], "relaxed_in": "r²SCAN", "starting_structure": "a guess, made by putting other elements into another crystal's structure, and relaxing or resizing it with learned potentials"}, "ground_state": {"method": "r²SCAN", "program": "dft", "energy_above_hull_meV_per_atom": 28, "band_gap_eV": 2.11, "magnetic_order": "none"}, "notes_on_the_results": {"notes": ["With 2% less and more volume (steps of 0.02 in ln V), and the shape and atoms relaxed, the pressure changes by +1.40 and −1.26 GPa, which is a bulk modulus of 66.5 GPa. Each 1% of volume changes a by 0.32%, b by 0.30% and c by 0.39%, and the angles too.", "The r²SCAN gap changes by −47 meV when squeezed and by +48 meV when stretched, so dE/d ln V is 2.38 eV and dE/dP is −35.7 meV per GPa.", "The least direct gap changes by −35 meV when squeezed and by +35 meV when stretched, so its dE/d ln V is 1.77 eV and its dE/dP is −26.5 meV per GPa."]}, "run_times": {"this_property": ["r²SCAN relaxation in a fixed cell, 7 runs (28 atoms, 60 k-points): from 38 s (3 steps) to 61 s (5 steps) on 16 vCPUs (AMD EPYC), summing to 5.8 min.", "r²SCAN single point with band energies, 3 runs (28 atoms, 18 k-points, bands at 43 k-points): 24 to 46 s each on 16 vCPUs, summing to 99 s.", "Together these used 2.0 vCPU-hours."]}}